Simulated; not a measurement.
{"formula": "BaF3", "space_group": "R-3m", "property": "altermagnetism and spin splitting", "method": {"name": "r²SCAN", "program": "dft", "known_error": "Its classing of a given order agreed with a second analysis for all 137 antiferromagnets in our tests, so it is as sure as the calculated order and structure."}, "notes": ["These values belong to the calculated collinear order, which may well not be the real one, and another order would have others.", "The remaining notes are on the crystal's structure and ground state.", "Where the moments lie on non-metals, the gap in r²SCAN can be far narrower than a hybrid functional's.", "r²SCAN can choose the wrong magnetic order, or give one to a crystal that really has none."], "caution": "The crystal's structure or ground state is in some doubt; see the notes after the results.", "values": {"is_altermagnet": false, "largest_spin_moment_within_a_sphere_μB": 0.6}, "structure": {"cell": {"a": 4.618, "c": 9.786}, "sites": [["Ba", "3a", 0, 0, 0], ["F", "3b", 0, 0, 0.5], ["F", "6c", 0, 0, 0.2732]], "relaxed_in": "r²SCAN", "starting_structure": "a calculated one from the Materials Project"}, "ground_state": {"method": "r²SCAN", "program": "dft", "energy_above_hull_meV_per_atom": 13, "magnetic_order": "antiferromagnetic", "kind_of_order_is_decided_in_this_method": false}, "notes_on_the_results": {"notes": ["In the calculated order, spins are opposed in 1/3 of the F1–F1 pairs at 4.21 Å and in 2/3 at 4.62 Å. An element's sites are numbered as they come in the structure. The real crystal's pattern can be another.", "It isn't an altermagnet, since a translation takes one spin's atoms to the other's, which makes the two spins' bands the same at every k-point. None of the orders that were searched is one.", "The remaining notes are on the crystal's structure and ground state.", "The crystal's relaxation began in space group I4/mmm with 4 atoms in the primitive cell, and didn't keep that symmetry.", "The magnetic order is undecided, since the lowest states are too close to rank with confidence.", "The gap depends on the order: in r²SCAN and on the same k-points, another state, with a net moment of 1.0 μB per formula unit, has a gap that is 0.25 eV narrower."]}}